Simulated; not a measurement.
{"formula": "BiMgVO5", "space_group": "P2_1/c", "property": "dielectric response", "method": {"name": "r²SCAN perturbation theory, at 0 K", "program": "dft", "known_error": "In our tests of r²SCAN on salts of Pb or Bi, without spin–orbit coupling, the static permittivity was typically 17% from the measured one and up to 68% (12 crystals), and no electronic permittivity under 10 was compared with a measurement."}, "notes": ["The indices and the reflectance, at normal incidence, hold well below the gap and above the vibrations, and the polarisability is by Clausius and Mossotti's relation. A single permittivity is a mean over directions, and the single index and the reflectance follow from the mean electronic permittivity. The principal indices are listed lowest first, and the birefringence is their spread.", "Tensors have x along a and y in the plane of a and b, and a Born tensor is that of the atom at its site's listed position, with a row for each direction of the field. An element's sites are numbered in the structure's order.", "The listed frequencies are harmonic, at Γ and transverse, with each degenerate set given once. Stability away from Γ wasn't calculated.", "The remaining notes are on the crystal's structure and ground state.", "With spin–orbit coupling a gap in r²SCAN is usually too narrow, so it needn't be nearer the real one than the gap without."], "caution": "Some of these results are doubtful; see the notes after them.", "structure": {"cell": {"a": 5.31, "b": 11.605, "c": 7.847, "beta": 113.03}, "sites": [["Bi", "4e", 0.0656, 0.0947, 0.1796], ["Mg", "4e", 0.4491, 0.079, 0.8236], ["V", "4e", 0.1897, 0.6492, 0.9732], ["O", "4e", 0.1493, 0.1729, 0.6311], ["O", "4e", 0.2373, 0.0261, 0.9837], ["O", "4e", 0.2569, 0.5731, 0.1741], ["O", "4e", 0.2958, 0.5699, 0.8261], ["O", "4e", 0.3261, 0.7145, 0.5155]], "relaxed_in": "r²SCAN", "starting_structure": "a calculated one from the Materials Project"}, "values": {"static_permittivity": 15.5, "electronic_permittivity": 4.13, "ionic_permittivity": 11.3, "refractive_index": 2.03, "principal_refractive_indices": [1.877, 2.085, 2.127], "birefringence": 0.25, "reflectance_below_the_gap": 0.116, "electronic_polarisability_Å3_per_formula_unit": 13.6, "static_permittivity_tensor": [[10.5, 0, -3.1], [0, 21.5, 0], [-3.1, 0, 14.3]], "electronic_permittivity_tensor": [[3.65, 0, -0.3], [0, 4.52, 0], [-0.3, 0, 4.22]], "born_charges_e": [{"site": "Bi", "mean": 4.16, "tensor": [[3.34, -0.39, -0.78], [-1.38, 4.95, -0.39], [-0.55, -0.45, 4.18]]}, {"site": "Mg", "mean": 2.53, "tensor": [[2.89, 0.02, 0.26], [0.42, 2.26, 0.24], [0.11, 0.15, 2.46]]}, {"site": "V", "mean": 3.61, "tensor": [[2.7, 0, -0.44], [-0.46, 4.29, 0.25], [-0.59, -0.24, 3.85]]}, {"site": "O1", "mean": -1.52, "tensor": [[-1.94, 0.03, -0.75], [-0.46, -1.4, -0.41], [-0.76, -0.14, -1.21]]}, {"site": "O2", "mean": -2.24, "tensor": [[-2.13, 0.17, 0.58], [-0.04, -1.99, -0.73], [0.36, -0.91, -2.61]]}, {"site": "O3", "mean": -2.2, "tensor": [[-1.89, -0.22, 0.78], [-0.32, -1.55, 1.21], [1.09, 1.24, -3.17]]}, {"site": "O4", "mean": -2.26, "tensor": [[-1.72, 0.5, 0.75], [0.69, -2.73, -1.53], [0.72, -1.69, -2.32]]}, {"site": "O5", "mean": -2.08, "tensor": [[-1.24, 0.4, -0.41], [0.36, -3.84, 0.13], [-0.38, -0.08, -1.17]]}], "infrared_active_frequencies_cm-1": [44, 61, 94, 104, 123, 126, 135, 138, 151, 171, 186, 190, 211, 231, 234, 273, 280, 281, 293, 308, 315, 315, 323, 333, 354, 363, 366, 379, 384, 392, 400, 433, 436, 450, 455, 512, 537, 783, 805, 826, 832, 845, 860, 886, 890], "permittivity_that_each_adds": [0.23, 0.68, 0.06, 0.55, 0.01, 1.27, 2.53, 0.83, 0.31, 0.06, 0.34, 0.04, 0.01, 0.22, 0.04, 0.07, 0.51, 0.27, 0.26, 0.04, 0.25, 0.07, 0.02, 0.0, 0.68, 0.0, 0.03, 0.02, 0.02, 0.16, 0.0, 0.13, 0.13, 0.02, 0.3, 0.19, 0.27, 0.21, 0.13, 0.09, 0.13, 0.1, 0.01, 0.04, 0.0], "other_optical_frequencies_cm-1": [72, 81, 84, 85, 101, 119, 126, 132, 143, 149, 151, 181, 190, 204, 205, 219, 227, 253, 273, 290, 303, 308, 315, 319, 332, 336, 351, 357, 361, 380, 384, 390, 401, 402, 440, 442, 467, 470, 581, 582, 765, 776, 806, 830, 837, 886, 886, 912], "highest_polar_longitudinal_frequency_cm-1": 927}, "ground_state": {"method": "r²SCAN", "program": "dft", "energy_above_hull_meV_per_atom": 0, "magnetic_order": "none"}, "notes_on_the_results": {"notes": ["The k-mesh may be coarse for the vibrations. It wasn't refined further, since a small error in their forces would change the static permittivity by under 4%.", "Of the 11.3 that the ions add to the mean permittivity, 2.53 comes from the vibration at 135 cm⁻¹ (kinetic energy 50% O, 29% Bi and 17% V) and 1.27 from that at 126 cm⁻¹ (50% Bi, 29% O and 13% V). The lowest vibration that adds 0.1 or more is at 44 cm⁻¹ (72% Bi and 14% O), and adds 0.23. The polar vibrations' mean frequency, weighted by what each adds and taken over inverse squares, is 128 cm⁻¹.", "The lowest optical vibration's kinetic energy is 72% Bi and 14% O, and the highest one's 71% O and 29% V.", "The structure's symmetry forbids piezoelectricity.", "The remaining notes are on the crystal's structure and ground state.", "Learned potentials relaxed some other structures of this formula and put them higher, and DFT didn't calculate them, so one may still be lower.", "The ground state's band edges weren't searched for again with spin–orbit coupling, so its gap with that may be too wide.", "Without spin–orbit coupling, a wide gap in r²SCAN of an oxide of Bi is typically within about 10% of the measured edge of absorption."]}, "run_times": {"this_property": ["r²SCAN DFPT Γ-point phonons, permittivity and Born charges with their ground state (32 atoms, 24 k-points, further k-points of its own for the field's response): 99 s on 16 vCPUs (AMD EPYC)."]}}